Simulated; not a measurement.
{"formula": "Cu2BeSiSe4", "space_group": "I-42m", "property": "point defect", "of": {"defect": "Cu vacancy"}, "method": {"name": "HSE06 supercell at one k-point, with the atoms held where r²SCAN left them after a search in PBEsol, and corrected for its size", "program": "VASP 6.6.1, with our DFT code for the band gap and the permittivities, and pydefect 0.10.1 for the correction"}, "notes": ["Charges from +1 to −1 were calculated, in a supercell of 48 atoms whose images lie 10.1 Å apart. There, at one mean-value k-point, away from Γ, VASP relaxed six defect structures with PBEsol, and then, with r²SCAN, the best at each charge that the defect held. A relaxation stops, often at its first step in the second functional, once it is predicted to gain under 4 meV more in the first or 8 meV in the second, and that gain is counted. One that runs out of steps may have up to 50 meV left. The size correction (after Kumagai and Oba) uses a static permittivity of 9.5 to 10.0 by axis.", "A shallow level's depth isn't the hybrid's own, since the model takes its mass and permittivity from the study in r²SCAN.", "The remaining notes are on the crystal's structure and ground state.", "Another structure of this formula, one from our own calculations in space group I-4, lies 34 meV per atom below the crystal.", "r²SCAN puts Cu's and Ag's filled d levels too high, so such a compound's gap is typically 0.6 to 1.1 eV too narrow, and can close."], "caution": "Some of these results are doubtful; see the notes after them.", "values": {"host_band_gap_eV": 1.7, "stable_charges": [0, -1], "transition_levels": [{"charges": "0/-1", "above_valence_band_eV": 0.08, "below_conduction_band_eV": 1.62, "kind": "shallow acceptor"}]}, "structure": {"cell": {"a": 5.312, "c": 11.176}, "sites": [["Cu", "4d", 0, 0.5, 0.25], ["Be", "2a", 0, 0, 0], ["Si", "2b", 0, 0, 0.5], ["Se", "8i", 0.247, 0.247, 0.1187]], "relaxed_in": "r²SCAN", "starting_structure": "a calculated one, made by putting other elements into a structure from the Materials Project or the Crystallography Open Database and relaxing it with the learned potential PET-OMat"}, "ground_state": {"method": "r²SCAN", "program": "our DFT code", "energy_above_hull_meV_per_atom": 37, "magnetic_order": "none"}, "notes_on_the_results": {"notes": ["VASP then ran HSE06 on two of the defect's structures and on the perfect cell, with the atoms held. Those are the states that were stable in r²SCAN or might become so, and the hybrid hasn't tested any other charge. The valence-band top is the perfect cell's highest level, moved by r²SCAN's step from its k-point to the true top, and the gap of 1.7 eV is HSE06's by our DFT code.", "As the Fermi level rises through the gap, the defect's charge goes from 0 to −1. (0/−1) is shallow: no deeper state of its hole was found, and a hydrogen-like model with a calculated band mass of 0.59 free-electron masses binds it by roughly 0.083 eV. No positive state was found to be stable in the gap.", "Counting from the valence-band top, the study from r²SCAN's energies, in the same gap, has (0/−1) shallow, about 0.083 eV from the valence-band top by a hydrogen-like model.", "At a charge of −1, its 4 nearest Se (at first 2.38 Å away) move about 0.1 Å inwards.", "In HSE06 some of the charge is in a band at a charge of 0, so that state is left out.", "These further numbers aren't settled. A state at a charge of 0 isn't counted, since some of the charge is in a band. If it is counted, then by HSE06's own states, at 0 and −1, (0/−1) lies 0.17 eV above the valence-band top. The energy of so spread a hole depends on the cell. At its one k-point, the perfect crystal's highest filled level lies 0.11 eV below the valence-band top, and the hole gains up to 0.14 eV by exchange with itself."], "on_the_method": {"known_error": "This sort of defect wasn't checked systematically, but donors' levels deeper than 0.1 eV were 0.3 eV from measured ones on average, and anion vacancies' 0.5 eV."}}, "run_times": {"this_property": ["Our DFT code, r²SCAN single point (8 atoms, 75 k-points): 9 s on 4 vCPUs (AMD EPYC).", "Our DFT code, HSE06 single point with band energies (8 atoms, 5×5×5 k-mesh, bands at 5 k-points): 1.8 min on 16 vCPUs (AMD EPYC).", "Our DFT code, r²SCAN single point with band energies (8 atoms, 147 k-points, bands at 4 k-points): 9 s on 4 vCPUs (AMD EPYC).", "Our DFT code, r²SCAN DFPT Γ-point phonons, permittivity and Born charges with their ground state (8 atoms, 147 k-points, 9×9×9 k-mesh for the density and further k-points of its own for the field's response): 55 s on 16 vCPUs (AMD EPYC).", "pydefect, finite-size charge corrections, 6 runs: 2 to 3 s each on 4 vCPUs, summing to 13 s.", "Its runs, timed or not, include those on the perfect crystal, and the semilocal search for the defect's structures."]}}